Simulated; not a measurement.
{"formula": "NdGaO3", "space_group": "Pnma", "property": "the electronic and static permittivities, Born charges and optical vibrations at Γ", "method": {"name": "the dielectric response, starting from the crystal as relaxed in r²SCAN0", "program": "our DFT code", "run_in": "r²SCAN0", "by_quantity": ["birefringence: r²SCAN0, of the electrons alone, at long wavelengths; in size", "refractive index: r²SCAN0, of the electrons alone, at long wavelengths"], "in_general": "Perturbation theory gives the electronic permittivity and, except in most magnets, the Born charges. Where it can't take the ground state's functional, another stands in. Harmonic vibrations give the ions' part. Against measurements, r²SCAN's electronic permittivity was typically 5% off (HSE06's 2%), at worst 31% high or 66% low, and the top frequency 3%. Across 120 crystals, r²SCAN's static permittivity was typically 4% off below 20, and 21% above. Our DFT code gives the electrons' response and force constants. A repeat uses VASP. Our own scripts take slopes where runs give only forces or Berry phases, impose symmetry and sum rules, find the modes, and apply Gonze and Lee's formulas.", "caveats": ["Our DFT code calculated the response to a field and the vibrations at Γ by perturbation theory in r²SCAN0, for the relaxed crystal. The force constants come from a coarser k-mesh than usual, and are corrected by the change that r²SCAN shows between the two. The field's k-mesh was a little too coarse. So the response is corrected by two thirds of the change that r²SCAN shows from that mesh to a converged one, since HSE06's electronic permittivity changed by about that share in our tests.", "Our PAW files hold the 4f electrons of Nd in the core, as those of a trivalent ion, so its 4f moments and levels are left out unless a method treats that shell by name."]}, "structure": {"cell": {"a": 5.477, "b": 7.668, "c": 5.403}, "sites": [["Nd", "4c", 0.0429, 0.25, 0.4899], ["Ga", "4a", 0, 0, 0], ["O", "4c", 0.4831, 0.25, 0.5779], ["O", "8d", 0.2127, 0.5417, 0.7133]], "relaxed_in": "r²SCAN0", "starting_structure": "a measured one from the Crystallography Open Database"}, "values": {"electronic_permittivity": 4.03, "static_permittivity": 19.0, "refractive_index": 2.009, "birefringence": 0.031, "lowest_optical_vibration_at_Γ_in_cm⁻¹": 97, "highest_vibration_at_Γ_without_the_longitudinal_shift_in_cm⁻¹": 736, "highest_vibration_at_Γ_with_the_longitudinal_shift_in_cm⁻¹": 736}, "notes_on_the_results": {"notes": ["Our DFT code calculated the response to a field and the vibrations at Γ by perturbation theory in r²SCAN0, for the relaxed crystal. The force constants come from a coarser k-mesh than usual, and are corrected by the change that r²SCAN shows between the two. The field's k-mesh was a little too coarse. So the response is corrected by two thirds of the change that r²SCAN shows from that mesh to a converged one, since HSE06's electronic permittivity changed by about that share in our tests. Uncorrected, its mean is 4.02.", "Electronic permittivity ε∞, with the ions held: 4.03 along a, 3.97 along b and 4.10 along c, with a mean of 4.03. Well below the gap and above the vibrations, the mean gives a refractive index of 2.009, and the birefringence is 0.031.", "Born charges in e, as means over directions: Nd +4.02, Ga +3.33, O1 −2.45 (principal values −2.65, −2.61 and −2.09), O2 −2.45 (principal values −2.72, −2.38 and −2.25).", "Static permittivity, with the ions free and the cell held: 19.3 along a, 18.4 along b and 19.2 along c, with a mean of 19.0. Of the 14.9 that the ions add to the mean, 1.67 comes from the vibration at 293 cm⁻¹ (kinetic energy 60% O and 37% Ga), 1.64 from that at 306 cm⁻¹ (58% Ga and 33% O) and 1.43 from that at 183 cm⁻¹ (42% Nd, 39% Ga and 19% O). The lowest vibration that adds 0.1 or more is at 125 cm⁻¹ (77% Nd and 20% Ga), and adds 0.21. The polar vibrations' mean frequency, weighted by what each adds and taken over inverse squares, is 243 cm⁻¹.", "Optical vibrations at Γ, without the longitudinal shift, run from 97 to 736 cm⁻¹, and number 57. The lowest one's kinetic energy is 90% Nd, and the highest one's 100% O. With the field that a long polar wave brings, the polar vibrations reach 681 cm⁻¹ at most, so the highest frequency is still the 736 of one that isn't polar."]}, "run_times": {"this_calculation": ["Our DFT code, r²SCAN0 DFPT Γ-point phonons with their ground state (20 atoms, 3×3×3 k-mesh): 32 min on 16 vCPUs (Intel Xeon).", "Our DFT code, r²SCAN DFPT Γ-point phonons with their ground state, 2 runs (20 atoms): 86 s (3×3×3 k-mesh) and 1.9 min (36 k-points) on 16 vCPUs (AMD EPYC).", "Our DFT code, r²SCAN0 single point (20 atoms, 18 k-points): 33 s on 16 vCPUs (Intel Xeon).", "Our DFT code, r²SCAN0 DFPT permittivity and Born charges with their ground state (20 atoms, 18 k-points): 3.9 min on 16 vCPUs (AMD EPYC).", "Our DFT code, r²SCAN DFPT permittivity and Born charges with their ground state, 2 runs (20 atoms): 49 s (18 k-points) and 1.8 min (36 k-points, 144-point k-mesh for the field's response in a reduced basis) on 16 vCPUs (Intel Xeon).", "Together these used 11 vCPU-hours."]}}